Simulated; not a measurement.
{"material": "amorphous Hf₅₂Zr₂₄Ta₁₅Al₉ oxide", "family": "amorphous high-κ oxides", "design": {"base": "Hf", "second": "Al", "second_percent": 9, "third": "Zr", "third_percent": 24, "fourth": "Ta", "fourth_percent": 15, "nitrogen": 0}, "nominal_atomic_percent": {"Al": 2.97, "Hf": 17.16, "O": 67.0, "Ta": 4.95, "Zr": 7.92}, "method": "One cell of this glass, which learned potentials quenched from the melt and DFT then relaxed. One cell's values scatter about the glass's. Springs kept the hot anions from pairing. So fast a quench leaves more disorder than a real glass has, and the composition may really crystallise or unmix. VASP then calculated the cells in r²SCAN+rVV10 at one k-point, without spin. A cell counts as relaxed if no force is over 0.15 eV/Å. A learned potential proposes how the ions follow a strain or a field, and directions in which it slides are pinned. That can leave one cell's modulus a fifth too high. The moduli are Voigt's averages, an upper bound. Neighbours are counted within 1.32 times the cation's usual distance to its three nearest anions, and their means are over the cations. The mean bond length averages each kind of bond's median. The formation energy is from the elements' crystals and molecules, whose runs had their own cutoff and k-meshes, with no correction. The electrons' responses are plain r²SCAN's. The spectrum is of independent electrons on a finer mesh, with the empty bands raised by HSE06's shift. Tauc's line is fitted where α is 30,000 to 200,000 per cm, and no gap is given where it ends well below the cells' lowest transitions. The index is at 633 nm, from ε∞ in a finite field, with that spectrum's dispersion.", "check_against_measurements": {"summary": "Against measurements on dense films and bulk glasses of oxides and oxynitrides, this method's mean error, and its root-mean-square error in a change, were: density 1% low and 5% (45 cases); Young's modulus 18% low and 21% (29 cases); index 1% high and 3% (34 cases); dielectric constant κ 3% low and 37% (76 cases); Tauc gap 13% low and 23% (31 cases, and 1 with no value). Over amorphous materials of all sorts, they were 1% high and 2% for 50 bond lengths, and 1% high and 13% for 53 coordination numbers. No formation energy or thermal conductivity was compared.", "properties": {"density": {"bar": "met", "least_change_taken_as_resolved": "12%"}, "Young's modulus": {"bar": "missed, with an error in a change of 21% (23% among films), against a bar of 11% and 64% for predicting no change", "least_change_taken_as_resolved": "26%"}, "refractive index": {"bar": "missed, with an error in a change of 4.1% among films, against a bar of 3.5% and 19% for predicting no change", "least_change_taken_as_resolved": "7%"}, "dielectric constant κ": {"bar": "missed, with an error in a change of 37% (45% among films), against a bar of 15% and 90% for predicting no change", "least_change_taken_as_resolved": "57%"}, "Tauc gap": {"bar": "missed, with an error in a change of 23%, against a bar of 9% and 39% for predicting no change", "least_change_taken_as_resolved": "26%"}, "mean bond length": {"bar": "missed, with an error in a change of 2.7% among films, against a bar of 2% and 22% for predicting no change", "least_change_taken_as_resolved": "4%"}, "mean coordination number": {"bar": "missed, with an error in a change of 13% (15% among films), against a bar of 10% and 69% for predicting no change", "least_change_taken_as_resolved": "17%"}}}, "atoms_in_the_cell": {"Al": 3, "Hf": 17, "O": 67, "Ta": 5, "Zr": 8}, "density_g_per_cm3": 7.793, "mean_coordination": 6.152, "mean_bond_length_angstrom": 2.071, "formation_energy_ev_per_atom": -3.544, "failures": ["It gave no elastic constants. They came out unstable, which this method's noise can cause."], "structure_from_the_learned_potential": {"cubic_cell_side_angstrom": 10.805, "positions_angstrom": {"Al": [[9.602, 4.135, 10.596], [1.893, 3.988, 0.847], [2.757, 9.633, 4.085]], "Hf": [[10.303, 6.663, 4.926], [3.686, 8.92, 0.577], [5.923, 0.282, 2.962], [8.965, 6.872, 8.854], [5.452, 7.801, 3.202], [4.672, 0.605, 5.829], [3.861, 3.694, 6.083], [4.25, 5.753, 10.694], [4.543, 1.97, 0.095], [9.326, 0.91, 1.282], [6.161, 10.488, 8.614], [1.56, 0.555, 10.516], [7.12, 9.164, 0.55], [5.773, 6.856, 7.387], [1.277, 7.863, 9.354], [10.364, 0.563, 5.044], [7.617, 1.763, 6.021]], "O": [[10.665, 6.636, 9.94], [2.573, 9.77, 5.92], [8.732, 4.852, 9.188], [8.682, 6.017, 3.622], [9.432, 6.106, 6.746], [5.431, 3.948, 4.857], [10.502, 4.535, 4.53], [8.132, 3.637, 5.198], [5.584, 2.249, 6.829], [0.468, 3.642, 10.48], [3.526, 0.108, 0.068], [10.072, 8.69, 8.606], [5.859, 1.472, 9.456], [1.381, 9.129, 0.314], [4.062, 0.041, 7.936], [8.102, 0.123, 7.478], [2.435, 5.05, 10.198], [9.365, 5.151, 1.238], [0.849, 9.988, 3.912], [7.427, 8.001, 7.74], [0.112, 10.778, 6.991], [9.458, 1.736, 3.106], [2.592, 9.111, 2.359], [7.823, 2.791, 7.879], [3.286, 3.358, 3.946], [6.516, 7.241, 5.311], [4.066, 5.843, 6.234], [8.93, 2.756, 0.733], [5.552, 9.204, 10.049], [9.679, 2.089, 6.179], [6.029, 10.171, 6.585], [3.877, 3.727, 8.137], [7.126, 3.866, 2.831], [1.727, 7.24, 7.569], [4.027, 0.083, 3.953], [3.812, 8.134, 4.421], [1.003, 3.91, 2.362], [1.694, 9.919, 8.912], [0.204, 3.997, 7.844], [9.434, 8.428, 5.224], [7.29, 7.851, 2.158], [1.949, 4.185, 5.973], [8.142, 7.497, 10.6], [3.167, 7.498, 10.04], [6.663, 5.021, 6.949], [5.307, 3.811, 10.486], [0.012, 7.516, 2.707], [10.276, 0.668, 9.983], [6.162, 1.387, 4.592], [2.573, 2.431, 0.147], [3.589, 4.551, 1.527], [1.438, 6.975, 5.0], [9.538, 9.368, 1.426], [7.43, 0.184, 1.563], [5.55, 5.882, 9.12], [5.138, 1.946, 1.953], [6.453, 9.442, 4.054], [4.623, 7.192, 1.29], [8.423, 0.105, 4.977], [0.567, 0.466, 1.512], [2.979, 1.674, 6.275], [5.286, 9.51, 1.794], [5.585, 5.832, 3.252], [7.978, 10.201, 9.783], [0.993, 1.806, 4.431], [1.716, 1.617, 8.688], [4.301, 8.149, 7.299]], "Ta": [[0.581, 9.28, 2.129], [2.249, 0.186, 7.411], [1.374, 3.559, 4.231], [9.609, 10.482, 8.53], [2.967, 7.385, 6.129]], "Zr": [[1.804, 3.658, 8.8], [6.037, 3.637, 8.494], [4.979, 3.879, 2.86], [9.058, 7.054, 1.734], [9.067, 3.793, 2.867], [7.621, 9.054, 5.687], [9.257, 4.043, 7.061], [6.949, 5.258, 4.764]]}}, "structure_relaxed_by_dft": {"cubic_cell_side_angstrom": 10.745, "positions_angstrom": {"Al": [[9.475, 4.065, 10.494], [1.771, 3.983, 0.879], [2.739, 9.574, 4.027]], "Hf": [[10.224, 6.653, 4.865], [3.687, 8.898, 0.499], [5.845, 0.309, 2.892], [8.859, 6.793, 8.776], [5.435, 7.764, 3.166], [4.69, 0.484, 5.777], [4.008, 3.596, 6.198], [4.189, 5.719, 10.621], [4.51, 2.07, 0.049], [9.267, 0.85, 1.188], [6.141, 10.521, 8.571], [1.562, 0.627, 10.425], [7.083, 9.1, 0.533], [5.713, 6.825, 7.332], [1.232, 7.798, 9.296], [10.323, 0.56, 4.904], [7.591, 1.78, 5.953]], "O": [[10.52, 6.626, 9.976], [2.583, 9.72, 5.859], [8.395, 4.826, 9.245], [8.708, 5.892, 3.592], [9.249, 6.098, 6.665], [5.477, 3.794, 4.803], [10.474, 4.504, 4.905], [8.114, 3.566, 5.025], [5.636, 2.108, 6.823], [0.403, 3.55, 10.477], [3.521, 0.162, 0.057], [9.996, 8.616, 8.539], [5.919, 1.577, 9.451], [1.392, 9.065, 0.273], [4.053, 0.045, 7.931], [8.05, 0.155, 7.427], [2.339, 5.061, 10.109], [9.283, 5.059, 1.215], [0.873, 9.921, 3.866], [7.396, 7.924, 7.695], [0.125, 10.707, 6.899], [9.445, 1.647, 3.058], [2.596, 9.039, 2.31], [7.911, 2.84, 7.744], [3.242, 3.68, 4.087], [6.488, 7.192, 5.264], [4.022, 5.759, 6.207], [8.781, 2.691, 0.698], [5.512, 9.208, 9.974], [9.714, 2.073, 6.094], [5.997, 9.981, 6.602], [4.02, 3.672, 8.251], [7.038, 3.822, 2.717], [1.618, 7.246, 7.461], [3.986, 0.078, 3.884], [3.768, 8.065, 4.382], [0.932, 3.94, 2.504], [1.666, 9.881, 8.845], [0.079, 4.321, 8.064], [9.453, 8.436, 5.223], [7.294, 7.791, 2.175], [1.991, 3.914, 6.356], [8.038, 7.45, 10.52], [3.152, 7.468, 9.925], [6.505, 4.94, 6.871], [5.38, 3.898, 10.598], [10.734, 7.487, 2.686], [10.228, 0.67, 9.903], [6.142, 1.315, 4.556], [2.536, 2.47, 0.099], [3.456, 4.538, 1.515], [1.46, 6.707, 4.9], [9.493, 9.322, 1.342], [7.383, 0.168, 1.556], [5.56, 5.889, 9.087], [5.016, 1.954, 1.938], [6.376, 9.41, 4.04], [4.61, 7.146, 1.247], [8.382, 0.106, 4.952], [0.584, 0.464, 1.479], [3.075, 1.629, 6.203], [5.268, 9.429, 1.768], [5.54, 5.785, 3.252], [7.95, 10.171, 9.732], [1.075, 1.831, 4.427], [1.668, 1.656, 8.56], [4.215, 8.073, 7.257]], "Ta": [[0.604, 9.231, 2.061], [2.24, 0.195, 7.345], [1.372, 3.615, 4.391], [9.58, 10.422, 8.433], [2.923, 7.292, 6.055]], "Zr": [[1.813, 3.707, 8.655], [6.238, 3.735, 8.598], [4.894, 3.889, 2.831], [9.032, 6.976, 1.626], [8.951, 3.695, 2.808], [7.588, 9.001, 5.639], [9.377, 4.019, 6.851], [6.903, 5.198, 4.725]]}}, "run_times": ["melt and quench on the learned potential PET-MAD-S 1.6 (with VASP's single points, to correct its pressure), 6 runs (100 to 103 atoms): 6,001 to 9,213 s each on 4 vCPUs (AMD EPYC).", "r²SCAN+rVV10 relaxation in VASP, 6 runs (100 to 103 atoms): 402 to 983 s each on 16 vCPUs (AMD EPYC, Intel Xeon).", "r²SCAN response to a field in VASP, 4 runs (100 to 103 atoms): 1,976 to 2,183 s each on 16 vCPUs (AMD EPYC).", "r²SCAN+rVV10 force constants in VASP, 4 runs (100 to 103 atoms): 605 to 872 s each on 16 vCPUs (AMD EPYC, Intel Xeon).", "r²SCAN+rVV10 elastic constants in VASP, 5 runs (100 to 103 atoms): 826 to 1,768 s each on 16 vCPUs (AMD EPYC, Intel Xeon).", "HSE06 levels in VASP, 4 runs (100 to 103 atoms): 333 to 378 s each on 16 vCPUs (AMD EPYC).", "r²SCAN optical spectrum in VASP, 4 runs (100 to 103 atoms): 604 to 858 s each on 16 vCPUs (AMD EPYC, Intel Xeon).", "r²SCAN+rVV10 elastic constants in VASP, with no result: 1,316 s on 16 vCPUs (AMD EPYC)."]}